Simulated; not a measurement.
{"series": "Core levels after adsorption of the methylchlorosilanes on amorphous Al₂O₃ with 7.2 OH per nm²", "what_changes": "the number of Cl", "about": "These values are gathered from the members' own records, and the series may have further members that aren't given here. A pair of members is compared in the methods that have both. The methods disagree on it if two put it in opposite orders, each by more than any stated margin, and it's otherwise too close to tell if one is within that margin. Signs are counted likewise. A percentage is null where the mean size is within the margin. Agreement between methods doesn't show that they're right.", "quantities": [{"quantity": "Si 2p3/2 binding energy from the clean face's vacuum level, in eV", "methods_and_checks": ["Plane-wave PAW DFT in VASP 6.6.1, as the difference of total energies with and without a core hole, corrected on a surface for the hole's periodic images. Each functional takes the same structure, which r²SCAN+rVV10 in our DFT code relaxed, mostly from a learned potential's proposal. Each element's binding energies are tied to one measured line, so the functionals' agreement on their size shows little, and it's their changes between members that test them. The runs have a frozen core, and on our test molecules r²SCAN's 2p shifts of Al, Si, P and S were on average 6 to 7% larger than all-electron PySCF's, by up to 0.6 eV, and some metals' were off by as large a share or more. A small shift whose initial- and final-state parts nearly cancel can be off by a larger one. A member with unlike atoms of an element gives the sort that its note names. Unless the quantity names an element, that atom can be of another element from one member to the next, as the one that binds comes first. Outside metals each face has its own zero, its vacuum level, so a change of binding energy between faces includes that of their potentials, and spectra wouldn't show it as it stands. Members can differ in their site and coverage, and their own records have the known errors."], "members": [{"member": "SiMe3Cl", "note": "2p3/2 of Si in SiMe3Cl (which has no bond to the surface), bonded to 3 C and Cl; its sort is unchecked against measurements", "r²SCAN": 106.12, "HSE06": 106.16, "PBEsol": 106.03}, {"member": "SiMeCl3", "note": "2p3/2 of Si in SiMeCl3, bonded to C and 3 Cl, and to O of the surface; its sort is unchecked against measurements", "r²SCAN": 107.81, "HSE06": 107.9, "PBEsol": 107.59}, {"member": "SiCl4", "note": "2p3/2 of Si in SiCl4, bonded to 4 Cl, and to O of the surface; its sort is unchecked against measurements", "r²SCAN": 108.66, "HSE06": 108.75, "PBEsol": 108.37}], "agreement": {"margin": 0.1, "all methods": {"on_each_member's_sign": {"agree": 3, "disagree": 0}, "on_each_pair's_order": {"agree": 3, "disagree": 0}}, "HSE06 against r²SCAN": {"on_each_member's_sign": {"agree": 3, "disagree": 0}, "on_each_pair's_order": {"agree": 3, "disagree": 0}, "mean_difference": 0.0733, "mean_absolute_difference_as_percent_of_the_mean_size": 0.1, "mean_absolute_difference_in_changes_between_members_as_percent_of_their_mean_size": 2.0}, "PBEsol against r²SCAN": {"on_each_member's_sign": {"agree": 3, "disagree": 0}, "on_each_pair's_order": {"agree": 3, "disagree": 0}, "mean_difference": -0.2, "mean_absolute_difference_as_percent_of_the_mean_size": 0.2, "mean_absolute_difference_in_changes_between_members_as_percent_of_their_mean_size": 7.9}}}, {"quantity": "shift of the named atom's line from the free molecule's, in eV", "methods_and_checks": ["Plane-wave PAW DFT in VASP 6.6.1, as the difference of total energies with and without a core hole, corrected on a surface for the hole's periodic images. Each functional takes the same structure, which r²SCAN+rVV10 in our DFT code relaxed, mostly from a learned potential's proposal. Each element's binding energies are tied to one measured line, so the functionals' agreement on their size shows little, and it's their changes between members that test them. The runs have a frozen core, and on our test molecules r²SCAN's 2p shifts of Al, Si, P and S were on average 6 to 7% larger than all-electron PySCF's, by up to 0.6 eV, and some metals' were off by as large a share or more. A small shift whose initial- and final-state parts nearly cancel can be off by a larger one. A member with unlike atoms of an element gives the sort that its note names. Unless the quantity names an element, that atom can be of another element from one member to the next, as the one that binds comes first. Outside metals each face has its own zero, its vacuum level, so a change of binding energy between faces includes that of their potentials, and spectra wouldn't show it as it stands. Members can differ in their site and coverage, and their own records have the known errors."], "members": [{"member": "SiMe3Cl", "note": "2p3/2 of Si in SiMe3Cl (which has no bond to the surface), bonded to 3 C and Cl; counted from free SiMe3Cl's Si bonded to 3 C and Cl; its sort is unchecked against measurements", "r²SCAN": -0.79, "HSE06": -0.79, "PBEsol": -0.86}, {"member": "SiMeCl3", "note": "2p3/2 of Si in SiMeCl3, bonded to C and 3 Cl, and to O of the surface; counted from free SiMeCl3's Si bonded to C and 3 Cl; its sort is unchecked against measurements", "r²SCAN": -1.34, "HSE06": -1.32, "PBEsol": -1.42}, {"member": "SiCl4", "note": "2p3/2 of Si in SiCl4, bonded to 4 Cl, and to O of the surface; counted from free SiCl4's Si bonded to 4 Cl; its sort is unchecked against measurements", "r²SCAN": -1.54, "HSE06": -1.52, "PBEsol": -1.62}], "agreement": {"margin": 0.1, "all methods": {"on_each_member's_sign": {"agree": 3, "disagree": 0}, "on_each_pair's_order": {"agree": 3, "disagree": 0}}, "HSE06 against r²SCAN": {"on_each_member's_sign": {"agree": 3, "disagree": 0}, "on_each_pair's_order": {"agree": 3, "disagree": 0}, "mean_difference": 0.0133, "mean_absolute_difference_as_percent_of_the_mean_size": 1.1, "mean_absolute_difference_in_changes_between_members_as_percent_of_their_mean_size": 2.7}, "PBEsol against r²SCAN": {"on_each_member's_sign": {"agree": 3, "disagree": 0}, "on_each_pair's_order": {"agree": 3, "disagree": 0}, "mean_difference": -0.0767, "mean_absolute_difference_as_percent_of_the_mean_size": 6.3, "mean_absolute_difference_in_changes_between_members_as_percent_of_their_mean_size": 1.3}}}, {"quantity": "Cl 2p3/2 binding energy from the clean face's vacuum level, in eV", "methods_and_checks": ["Plane-wave PAW DFT in VASP 6.6.1, as the difference of total energies with and without a core hole, corrected on a surface for the hole's periodic images. Each functional takes the same structure, which r²SCAN+rVV10 in our DFT code relaxed, mostly from a learned potential's proposal. Each element's binding energies are tied to one measured line, so the functionals' agreement on their size shows little, and it's their changes between members that test them. The runs have a frozen core, and on our test molecules r²SCAN's 2p shifts of Al, Si, P and S were on average 6 to 7% larger than all-electron PySCF's, by up to 0.6 eV, and some metals' were off by as large a share or more. A small shift whose initial- and final-state parts nearly cancel can be off by a larger one. A member with unlike atoms of an element gives the sort that its note names. Unless the quantity names an element, that atom can be of another element from one member to the next, as the one that binds comes first. Outside metals each face has its own zero, its vacuum level, so a change of binding energy between faces includes that of their potentials, and spectra wouldn't show it as it stands. Members can differ in their site and coverage, and their own records have the known errors."], "members": [{"member": "SiMe3Cl", "note": "2p3/2 of Cl in SiMe3Cl (which has no bond to the surface), bonded to Si; its sort is unchecked against measurements", "r²SCAN": 204.74, "HSE06": 204.71, "PBEsol": 204.68}, {"member": "SiMeCl3", "note": "2p3/2 of Cl in SiMeCl3, bonded to Si; the mean of 2 at 203.15 and 1 at 204.55 in r²SCAN; its sort is unchecked against measurements", "r²SCAN": 203.62, "HSE06": 203.59, "PBEsol": 203.59}, {"member": "SiCl4", "note": "2p3/2 of Cl in SiCl4, bonded to Si; the mean of 2 at 203.97 and 2 at 204.61 in r²SCAN; its sort is unchecked against measurements", "r²SCAN": 204.29, "HSE06": 204.29, "PBEsol": 204.26}], "agreement": {"margin": 0.1, "all methods": {"on_each_member's_sign": {"agree": 3, "disagree": 0}, "on_each_pair's_order": {"agree": 3, "disagree": 0}}, "HSE06 against r²SCAN": {"on_each_member's_sign": {"agree": 3, "disagree": 0}, "on_each_pair's_order": {"agree": 3, "disagree": 0}, "mean_difference": -0.02, "mean_absolute_difference_as_percent_of_the_mean_size": 0.0, "mean_absolute_difference_in_changes_between_members_as_percent_of_their_mean_size": 2.7}, "PBEsol against r²SCAN": {"on_each_member's_sign": {"agree": 3, "disagree": 0}, "on_each_pair's_order": {"agree": 3, "disagree": 0}, "mean_difference": -0.04, "mean_absolute_difference_as_percent_of_the_mean_size": 0.0, "mean_absolute_difference_in_changes_between_members_as_percent_of_their_mean_size": 2.7}}}, {"quantity": "C 1s binding energy from the clean face's vacuum level, in eV", "methods_and_checks": ["Plane-wave PAW DFT in VASP 6.6.1, as the difference of total energies with and without a core hole, corrected on a surface for the hole's periodic images. Each functional takes the same structure, which r²SCAN+rVV10 in our DFT code relaxed, mostly from a learned potential's proposal. Each element's binding energies are tied to one measured line, so the functionals' agreement on their size shows little, and it's their changes between members that test them. The runs have a frozen core, and on our test molecules r²SCAN's 2p shifts of Al, Si, P and S were on average 6 to 7% larger than all-electron PySCF's, by up to 0.6 eV, and some metals' were off by as large a share or more. A small shift whose initial- and final-state parts nearly cancel can be off by a larger one. A member with unlike atoms of an element gives the sort that its note names. Unless the quantity names an element, that atom can be of another element from one member to the next, as the one that binds comes first. Outside metals each face has its own zero, its vacuum level, so a change of binding energy between faces includes that of their potentials, and spectra wouldn't show it as it stands. Members can differ in their site and coverage, and their own records have the known errors."], "members": [{"member": "SiMe3Cl", "note": "1s of C in SiMe3Cl (which has no bond to the surface), bonded to 3 H and Si; the mean of 1 at 288.55 and 2 at 289.25 in r²SCAN; its sort is unchecked against measurements", "r²SCAN": 289.02, "HSE06": 289.05, "PBEsol": 289.0}, {"member": "SiMeCl3", "note": "1s of C in SiMeCl3, bonded to 3 H and Si; its sort is unchecked against measurements", "r²SCAN": 289.11, "HSE06": 289.15, "PBEsol": 289.12}], "agreement": {"margin": 0.1, "all methods": {"on_each_member's_sign": {"agree": 2, "disagree": 0}, "on_each_pair's_order": {"agree": 0, "disagree": 0, "too_close_to_tell": 1}}, "HSE06 against r²SCAN": {"on_each_member's_sign": {"agree": 2, "disagree": 0}, "on_each_pair's_order": {"agree": 0, "disagree": 0, "too_close_to_tell": 1}, "mean_difference": 0.035, "mean_absolute_difference_as_percent_of_the_mean_size": 0.0, "mean_absolute_difference_in_changes_between_members_as_percent_of_their_mean_size": null}, "PBEsol against r²SCAN": {"on_each_member's_sign": {"agree": 2, "disagree": 0}, "on_each_pair's_order": {"agree": 0, "disagree": 0, "too_close_to_tell": 1}, "mean_difference": -0.005, "mean_absolute_difference_as_percent_of_the_mean_size": 0.0, "mean_absolute_difference_in_changes_between_members_as_percent_of_their_mean_size": null}}}, {"quantity": "shift from the substrate's own line, of a surface atom that the species has changed, in eV", "methods_and_checks": ["Plane-wave PAW DFT in VASP 6.6.1, as the difference of total energies with and without a core hole, corrected on a surface for the hole's periodic images. Each functional takes the same structure, which r²SCAN+rVV10 in our DFT code relaxed, mostly from a learned potential's proposal. Each element's binding energies are tied to one measured line, so the functionals' agreement on their size shows little, and it's their changes between members that test them. The runs have a frozen core, and on our test molecules r²SCAN's 2p shifts of Al, Si, P and S were on average 6 to 7% larger than all-electron PySCF's, by up to 0.6 eV, and some metals' were off by as large a share or more. A small shift whose initial- and final-state parts nearly cancel can be off by a larger one. A member with unlike atoms of an element gives the sort that its note names. Unless the quantity names an element, that atom can be of another element from one member to the next, as the one that binds comes first. Outside metals each face has its own zero, its vacuum level, so a change of binding energy between faces includes that of their potentials, and spectra wouldn't show it as it stands. Members can differ in their site and coverage, and their own records have the known errors."], "members": [{"member": "SiMeCl3", "note": "1s of surface O bonded to H and Al, and to Si of the species; its sort is unchecked against measurements", "r²SCAN": 2.49, "HSE06": 2.52, "PBEsol": 2.36}, {"member": "SiCl4", "note": "1s of surface O bonded to H and Al, and to Si of the species; its sort is unchecked against measurements", "r²SCAN": 2.8, "HSE06": 2.81, "PBEsol": 2.66}], "agreement": {"margin": 0.1, "all methods": {"on_each_member's_sign": {"agree": 2, "disagree": 0}, "on_each_pair's_order": {"agree": 1, "disagree": 0}}, "HSE06 against r²SCAN": {"on_each_member's_sign": {"agree": 2, "disagree": 0}, "on_each_pair's_order": {"agree": 1, "disagree": 0}, "mean_difference": 0.02, "mean_absolute_difference_as_percent_of_the_mean_size": 0.8, "mean_absolute_difference_in_changes_between_members_as_percent_of_their_mean_size": 6.5}, "PBEsol against r²SCAN": {"on_each_member's_sign": {"agree": 2, "disagree": 0}, "on_each_pair's_order": {"agree": 1, "disagree": 0}, "mean_difference": -0.135, "mean_absolute_difference_as_percent_of_the_mean_size": 5.1, "mean_absolute_difference_in_changes_between_members_as_percent_of_their_mean_size": 3.2}}}]}